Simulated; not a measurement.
{"formula": "ScCoGa", "space_group": "P-62m", "property": "plasma frequency and Fermi velocity", "method": {"name": "r²SCAN", "program": "The DFT code and BoltzTraP2 26.3.1", "known_error": "In our tests on 28 metals, its plasma frequencies missed the measured ones by 13% in the median and were mostly too high, most of all in the magnets Fe and FeSn, at 1.7 and 2.6 times the measured."}, "notes": ["BoltzTraP2 interpolated the bands from 351 irreducible k-points. The sums over the Fermi surface are at 300 K, without spin–orbit coupling. The plasma frequency is Drude's, unscreened. All electrons are taken to have one mean free path λ, which isn't calculated. Correlations that make electrons heavier are left out.", "These are the figures of the magnetic order that is given, and can change much with that order.", "The remaining notes are on the crystal's structure and ground state.", "r²SCAN puts the magnetic metals Cr, Fe and Co too low in energy beside many of their compounds, so one that has been made can seem unstable, most of all where that element is among its competing phases.", "r²SCAN can give a metal moments that are too large, or that the real one lacks, and can choose the wrong order."], "caution": "The crystal's structure or ground state is in some doubt; see the notes after the results.", "structure": {"cell": {"a": 6.93, "c": 3.336}, "sites": [["Sc", "3f", 0.4001, 0, 0], ["Co", "1a", 0, 0, 0], ["Co", "2d", "1/3", "2/3", 0.5], ["Ga", "3g", 0.7355, 0, 0.5]], "relaxed_in": "r²SCAN", "starting_structure": "a calculated one from the Alexandria database"}, "values": {"plasma_frequency_eV": 2.05, "rms_fermi_velocity_1e5_m_per_s": 2.09, "resistivity_times_mean_free_path_1e-16_ohm_m2": 26.7, "lowest_plasma_frequency_eV": 1.98, "highest_plasma_frequency_eV": 2.18, "resistivity_times_mean_free_path_along_best_axis_1e-16_ohm_m2": 24.5, "resistivity_times_mean_free_path_along_worst_axis_1e-16_ohm_m2": 27.9}, "ground_state": {"method": "r²SCAN", "program": "dft", "energy_above_hull_meV_per_atom": 77, "magnetic_order": "antiferromagnetic"}, "notes_on_the_results": {"notes": ["The plasma frequency is 1.98 eV in the ab plane and 2.18 along c, with a root mean square of 2.05. On their own k-mesh, these sums have 0.57 states per eV and atom at the Fermi level.", "The resistivity times λ is 27.9 × 10⁻¹⁶ Ω m² in the ab plane and 24.5 along c, with a harmonic mean of 26.7.", "The remaining notes are on the crystal's structure and ground state.", "Another structure of this formula, one built by analogy with a form of YCoGa, in space group Pnma, lies 41 meV per atom below the crystal.", "In its magnetic order, a distortion strains the crystal by up to 1.1% and shifts atoms by up to 0.08 Å, which is averaged out in the structure that is given."]}, "run_times": {"this_property": ["r²SCAN single point with band energies, 5 runs (18 atoms, 480 k-points, spin-polarised): from 73 s (bands at 60 k-points) to 2.9 min (bands at 320 k-points) on 16 vCPUs (AMD EPYC), summing to 11 min.", "BoltzTraP2, band interpolation and Boltzmann transport, 3 runs (18 atoms): from 3 s (20 bands, 60 irreducible k-points) to 4 s (22 bands, 351 irreducible k-points) on 4 vCPUs (AMD EPYC), summing to 11 s.", "Together these used 2.9 vCPU-hours."]}}